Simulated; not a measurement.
{"formula": "Pd5CuAu6", "space_group": "Immm", "property": "orbital make-up of the electronic states", "method": {"name": "r²SCAN, with Löwdin's projections of the states", "program": "our DFT code", "known_error": "In our tests on 61 crystals, our DFT code and VASP agreed within 0.05 eV on a centre and 1 point on a share nine times in ten, but another choice of orbitals often changes a share by 10 to 60% of itself, and typically moves a centre by 0.1 eV, or by 0.3 for an early metal's d and 0.7 for a metal's p."}, "notes": ["Our DFT code projects the states on free atoms' orbitals, made orthogonal by Löwdin's method, and our own script averages over energy, so counts and shares are approximate.", "A shell's centre is the mean energy of the middle 80% of its filled states, over all its element's atoms, and its marks are the means around their 10% and 90% points. Its count includes its share of the bonds, so a formally empty shell has one too.", "Energies are from the Fermi level, and states are counted down to −12 eV. A shell may have gaps between its marks, so its centre is a mean and needn't be a level. Weight in a distant band can pull a mark far out, and the centre too.", "Densities of states are of both spins, and are converged to about 5%, except beside narrow peaks and in dips. Those at the Fermi level are averaged over about 0.1 eV, so beside a steep edge they take in its tail.", "The rest of the states lies in shells that aren't named, such as most elements' outer s, or in no orbital, as between the atoms. Most metals' empty p shells aren't projected on, so their neighbours' counts and shares take in part of that weight.", "These states are calculated without spin–orbit coupling, which would split Au 5d."], "values": {"filled_shells": {"Pd 4d": {"electrons_per_atom": 9.4, "centre_eV": -2.04, "lower_mark_eV": -4.8, "upper_mark_eV": -0.5}, "Cu 3d": {"electrons_per_atom": 9.8, "centre_eV": -1.94, "lower_mark_eV": -3.6, "upper_mark_eV": -1.0}, "Au 5d": {"electrons_per_atom": 9.7, "centre_eV": -4.07, "lower_mark_eV": -5.7, "upper_mark_eV": -1.4}}, "states_at_the_fermi_level_per_eV_per_atom": 0.42, "mean_states_per_eV_per_atom_in_ranges_from_the_fermi_level": {"−1.5 to 0 eV": 1.7, "−0.3 to 0 eV": 0.7, "0 to 0.3 eV": 0.3, "0 to 1.5 eV": 0.27}, "shares_at_the_fermi_level_percent": {"Pd 4d": 57, "Au 5d": 15, "Cu 3d": 2, "the rest": 26}, "states_at_the_fermi_level_per_eV_per_atom_of_its_element": {"Pd 4d": 0.58, "Cu 3d": 0.1, "Au 5d": 0.13}}, "structure": {"cell": {"a": 4.05, "b": 7.763, "c": 12.154}, "sites": [["Pd", "2a", 0, 0, 0], ["Pd", "4i", 0, 0, 0.3353], ["Pd", "4j", 0.5, 0, 0.1664], ["Cu", "2d", 0.5, 0, 0.5], ["Au", "4h", 0, 0.2449, 0.5], ["Au", "8l", 0, 0.2526, 0.1653]], "relaxed_in": "r²SCAN", "starting_structure": "a calculated one from the Alexandria database"}, "ground_state": {"method": "r²SCAN", "program": "our DFT code", "energy_above_hull_meV_per_atom": 17, "magnetic_order": "none"}, "notes_on_the_results": {"notes": ["Within 1.5 eV of the Fermi level the density of states, per eV and atom and averaged over about 0.1 eV, is highest (2.53) at −1.40 eV. It stays above half of that from −2.88 to −0.33 eV, which reaches beyond those 1.5 eV. Within 1.5 eV of the Fermi level it is lowest (0.22) at +1.30 eV."]}, "run_times": {"this_property": ["Our DFT code, r²SCAN single point with density of states (12 atoms, 10×10×10 k-mesh, 18×18×18 k-mesh for the density of states): 1.9 min on 16 vCPUs (AMD EPYC)."]}}